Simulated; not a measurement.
{"formula": "RbV3Sb5", "space_group": "P6/mmm", "property": "Bader charges", "method": {"name": "r²SCAN+rVV10, with Bader's analysis of the density", "program": "our DFT code", "known_error": "In our tests on over 100 crystals, our DFT code's and VASP's mean charges of an element differed by 0.01 e in the median, and by about 0.3 e at most, in perchlorates, where our DFT code's match a calculation with all the electrons."}, "notes": ["Sites are numbered by element in the order of the structure's list, and are given only where an element's atoms differ by 0.05 e or more.", "A Bader charge is not an oxidation state: in a salt it's usually smaller, and in an alloy it also counts how the atoms share the space.", "Our own script averages the atoms' charges, and gives any maximum of the density on a bond between two like atoms of a non-metal or metalloid to those atoms.", "Electrons between the atoms, as in an electride, count as an atom's unless the density has a maximum there.", "The values leave out spin–orbit coupling.", "The remaining notes are on the crystal's structure and ground state.", "A non-collinear magnetic order, of which none was calculated, may be lower.", "r²SCAN+rVV10 can give a metal moments that are too large, or that the real one lacks, and can choose the wrong order."], "caution": "The crystal's structure or ground state is in some doubt; see the notes after the results.", "values": {"mean_charges_e": {"Rb": 0.8, "V": 0.72, "Sb": -0.59}, "charges_of_unlike_sites_e": {"Sb1": -0.76, "Sb2": -0.55}, "mean_basin_volumes_Å3": {"Rb": 29.4, "V": 11.7, "Sb": 34.5}}, "structure": {"cell": {"a": 5.456, "c": 9.201}, "sites": [["Rb", "1a", 0, 0, 0], ["V", "3g", 0.5, 0, 0.5], ["Sb", "1b", 0, 0, 0.5], ["Sb", "4h", "1/3", "2/3", 0.2519]], "relaxed_in": "r²SCAN+rVV10", "starting_structure": "a calculated one from the Open Quantum Materials Database"}, "ground_state": {"method": "r²SCAN+rVV10", "program": "our DFT code", "energy_above_hull_meV_per_atom": 6, "magnetic_order": "ferrimagnetic", "kind_of_order_is_decided_in_this_method": false}, "notes_on_the_results": {"notes": ["The remaining notes are on the crystal's structure and ground state.", "The magnetic order is undecided, since most of the net moment is that of V spins, alone or in chains or layers, on which the other spins' couplings largely cancel, and no order was obtained that differs only in that these alternate.", "In its magnetic order, a distortion strains the crystal by up to 0.5% and shifts atoms by up to 0.01 Å, which is averaged out in the structure that is given."]}, "run_times": {"this_property": ["Our DFT code, r²SCAN+rVV10 single point with Bader charges (9 atoms, 360 k-points, spin-polarised): 22 s on 16 vCPUs (AMD EPYC)."]}}